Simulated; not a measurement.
{"formula": "BaRh3B2", "space_group": "P6/mmm", "property": "Bader charges", "method": {"name": "r²SCAN, with Bader's analysis of the density", "program": "our DFT code", "known_error": "In our tests on over 100 crystals, our DFT code's and VASP's mean charges of an element differed by 0.01 e in the median, and by about 0.3 e at most, in perchlorates, where our DFT code's match a calculation with all the electrons."}, "notes": ["A Bader charge is not an oxidation state: in a salt it's usually smaller, and in an alloy it also counts how the atoms share the space.", "Our own script averages the atoms' charges, and gives any maximum of the density on a bond between two like atoms of a non-metal or metalloid to those atoms.", "Electrons between the atoms, as in an electride, count as an atom's unless the density has a maximum there."], "values": {"mean_charges_e": {"Ba": 1.15, "Rh": -0.3, "B": -0.12}, "mean_basin_volumes_Å3": {"Ba": 19.7, "Rh": 16.1, "B": 8.2}}, "structure": {"cell": {"a": 5.745, "c": 2.957}, "sites": [["Ba", "1a", 0, 0, 0], ["Rh", "3g", 0.5, 0, 0.5], ["B", "2c", "1/3", "2/3", 0]], "relaxed_in": "r²SCAN", "starting_structure": "a calculated one, made by putting other elements into a structure from the Materials Project or the Crystallography Open Database and relaxing it with the learned potential PET-OMat"}, "ground_state": {"method": "r²SCAN", "program": "our DFT code", "energy_above_hull_meV_per_atom": 20, "magnetic_order": "none"}, "run_times": {"this_property": ["Our DFT code, r²SCAN single point with Bader charges (6 atoms, 1,377 k-points): 16 s on 4 vCPUs (AMD EPYC)."]}}